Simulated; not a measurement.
{"material": "amorphous Co₅₅B₂₂Al₁₈Sc₅", "nominal_atomic_percent": {"Al": 18.0, "B": 22.0, "Co": 55.0, "Sc": 5.0}, "how_its_cells_were_made": "The learned potential PET-OMat-S 1.0 cooled 4 melts of about 100 atoms (starting temperature 2500 to 2700 K) at 69 to 73 K/ps, with its pressure corrected to DFT's, to 45% of their starting temperature, and then to 300 K in a few ps. VASP, in r²SCAN at one k-point, with collinear spin from a ferromagnetic start, then relaxed each glass's atoms and volume at 0 K. So fast a quench leaves more disorder than a real glass has, and the composition may really crystallise or unmix.", "cell": "Number 2 of 4. One cell's values scatter about the glass's.", "atoms_in_the_cell": {"Al": 18, "B": 22, "Co": 55, "Sc": 5}, "structure": {"method": "A learned potential's quench, relaxed in r²SCAN by VASP.", "cubic_cell_side_angstrom": 10.179, "positions_angstrom": {"Al": [[6.55, 10.03, 0.08], [9.24, 5.79, 4.29], [2.29, 3.84, 6.52], [7.86, 2.56, 6.64], [2.5, 1.46, 10.0], [5.34, 6.79, 5.96], [4.85, 0.84, 3.69], [7.16, 4.81, 5.64], [0.68, 10.07, 6.59], [3.31, 5.43, 9.43], [1.64, 7.43, 9.76], [7.45, 3.9, 2.89], [1.22, 3.49, 8.79], [7.23, 9.69, 3.94], [4.33, 0.62, 1.29], [8.73, 1.33, 0.33], [4.26, 3.13, 8.89], [8.61, 1.57, 3.06]], "B": [[0.93, 7.18, 4.17], [7.58, 7.96, 2.34], [5.03, 7.33, 3.57], [0.46, 2.47, 2.76], [8.61, 9.37, 7.24], [3.54, 8.2, 6.09], [10.05, 6.45, 6.79], [2.94, 6.17, 6.23], [1.9, 1.71, 5.6], [1.55, 3.75, 2.07], [6.17, 6.88, 2.31], [9.03, 0.92, 7.73], [4.36, 1.07, 6.99], [2.97, 3.88, 3.03], [0.51, 9.28, 9.53], [5.12, 3.92, 5.15], [9.51, 9.8, 3.93], [8.4, 7.63, 9.17], [10.13, 6.28, 1.9], [5.11, 2.7, 0.79], [2.41, 0.61, 4.08], [7.25, 6.4, 9.01]], "Co": [[8.21, 9.7, 1.74], [8.25, 3.58, 0.64], [3.29, 9.23, 2.93], [4.62, 0.77, 8.99], [9.5, 4.5, 6.77], [9.16, 3.27, 4.7], [5.55, 2.84, 6.94], [1.54, 7.65, 2.16], [9.45, 7.97, 3.14], [7.01, 4.45, 8.21], [6.53, 1.68, 1.82], [8.0, 6.68, 7.1], [6.73, 8.43, 8.37], [1.47, 5.77, 7.86], [8.74, 9.6, 9.22], [5.01, 8.83, 4.79], [5.69, 8.89, 2.29], [4.8, 3.25, 2.83], [6.53, 2.55, 4.54], [5.87, 0.67, 5.82], [3.09, 10.11, 5.78], [6.98, 0.66, 7.88], [2.5, 1.87, 2.59], [8.11, 6.06, 2.11], [10.08, 7.97, 8.06], [7.13, 7.23, 4.28], [3.02, 7.25, 4.38], [6.95, 7.57, 0.47], [4.39, 4.89, 7.1], [8.63, 0.56, 5.61], [0.51, 0.99, 8.92], [0.49, 1.23, 4.25], [9.64, 7.91, 0.63], [3.3, 3.62, 0.92], [0.21, 2.25, 6.63], [7.04, 8.8, 6.15], [3.8, 2.34, 5.2], [1.45, 3.4, 4.33], [1.54, 5.5, 3.14], [1.58, 7.82, 6.33], [4.81, 9.18, 7.33], [6.55, 2.39, 9.52], [9.36, 8.21, 5.57], [1.24, 9.1, 4.25], [3.38, 7.27, 7.88], [1.15, 5.64, 5.43], [2.56, 1.67, 7.53], [2.28, 9.46, 8.39], [5.41, 6.49, 8.51], [9.78, 4.29, 2.32], [0.56, 2.69, 0.73], [5.74, 5.33, 3.64], [3.5, 4.87, 4.66], [8.98, 2.85, 8.71], [1.35, 5.3, 0.69]], "Sc": [[9.41, 5.48, 9.46], [4.32, 8.4, 10.05], [3.67, 6.1, 2.04], [6.05, 4.96, 0.54], [0.73, 10.15, 1.74]]}}, "density": {"method": "The volume that VASP's r²SCAN gave after the learned potential's quench.", "known_error": "Against 31 measured amorphous metals it was 3% high on average, and its root-mean-square error in a change was 9%.", "g_per_cm3": 6.6}}